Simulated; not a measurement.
{"formula": "MnFeCo2P2", "space_group": "Pmc2_1", "property": "electric field gradients and quadrupole couplings", "method": {"name": "r²SCAN", "program": "dft", "known_error": "In our tests on 74 crystals, none a known magnet or with a U, 83 quadrupole couplings lay typically 10% from the measured ones, but small ones can be far off, and in four salts with nearly degenerate d orbitals Fe's Mössbauer splittings were mostly 1.6 to 3 times too large."}, "notes": ["The gradients are for atoms at rest. Vzz is the tensor's principal value of largest size. A coupling is the size of eQVzz/h, for the isotope's tabulated quadrupole moment Q (Stone, IAEA, INDC(NDS)-0833, 2021). A site's number counts its element's sites in the structure's order.", "The gradients are those of the magnetic state, whose order, uneven filling of the orbitals or slight distortion can give a site a gradient or an asymmetry that the structure's symmetry forbids. Where it makes a site's atoms differ, the largest is given. An NQR line leaves out the hyperfine field of that order, which would split it.", "The remaining notes are on the crystal's structure and ground state.", "r²SCAN puts the magnetic metals Cr, Fe and Co too low in energy beside many of their compounds, so one that has been made can seem unstable, most of all where that element is among its competing phases.", "r²SCAN can give a metal moments that are too large, or that the real one lacks, and can choose the wrong order."], "caution": "Some of these results are doubtful; see the notes after them.", "structure": {"cell": {"a": 3.464, "b": 6.467, "c": 5.925}, "sites": [["Mn", "2a", 0, 0.0855, 0], ["Fe", "2b", 0.5, 0.1905, 0.33], ["Co", "2a", 0, 0.3165, 0.6189], ["Co", "2b", 0.5, 0.4104, 0.9386], ["P", "2a", 0, 0.3815, 0.2536], ["P", "2b", 0.5, 0.1269, 0.7033]], "relaxed_in": "r²SCAN", "starting_structure": "a calculated one, made by putting other elements into a structure from the Materials Project or the Crystallography Open Database and relaxing it with the learned potential PET-OMat"}, "values": {"sites": {"Mn": {"Vzz_1e21_V_per_m2": -1.05, "asymmetry": 0.37, "isotope": "55Mn", "quadrupole_coupling_size_MHz": 8.36, "highest_NQR_line_MHz": 2.44}, "Fe": {"Vzz_1e21_V_per_m2": -0.92, "asymmetry": 0.86}, "Co1": {"Vzz_1e21_V_per_m2": -0.55, "asymmetry": 0.61, "Vzz_axis": "at 75° to its shortest bond (to P)", "isotope": "59Co", "quadrupole_coupling_size_MHz": 5.6, "highest_NQR_line_MHz": 1.15}, "Co2": {"Vzz_1e21_V_per_m2": -2.45, "asymmetry": 0.62, "Vzz_axis": "at 14° to its shortest bond (to P)", "isotope": "59Co", "quadrupole_coupling_size_MHz": 24.9, "highest_NQR_line_MHz": 5.11}, "P1": {"Vzz_1e21_V_per_m2": 3.58, "asymmetry": 0.69}, "P2": {"Vzz_1e21_V_per_m2": -2.47, "asymmetry": 0.71}}}, "ground_state": {"method": "r²SCAN", "program": "dft", "energy_above_hull_meV_per_atom": 53, "magnetic_order": "ferromagnetic"}, "notes_on_the_results": {"notes": ["By Löwdin's projections, Co1's d orbitals hold 8.06 electrons, and dxy + dx²−y² − (dxz + dyz)/2 − dz² is −0.04, with z along the axis of Vzz; Co2's d orbitals hold 7.90 electrons, and dxy + dx²−y² − (dxz + dyz)/2 − dz² is −0.03, with z along the axis of Vzz. These counts move charge from anions to cations, so they compare only between sites with like neighbours, and to about 0.03 electron. A positive imbalance makes Vzz more positive, but uneven p orbitals, which aren't counted, often outweigh it.", "At Mn, Fe, P1 and P2, a coarser mesh of k-points may change the gradient by up to a quarter, or by 0.04 × 10²¹ V/m² where it is small.", "Where the asymmetry is near 1, Vzz's sign and axis say little.", "The remaining notes are on the crystal's structure and ground state.", "Another structure of this formula, one from our own calculations in space group P2_1/m, lies 53 meV per atom below the crystal."]}, "run_times": {"this_property": ["r²SCAN single point with electric field gradients, 2 runs (12 atoms, spin-polarised): 77 s (660 k-points) and 2.5 min (1,440 k-points) on 16 vCPUs (AMD EPYC).", "r²SCAN single point (12 atoms, 660 k-points, spin-polarised): 91 s on 16 vCPUs (AMD EPYC).", "Together these used 85 vCPU-minutes."]}}